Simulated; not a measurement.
{"formula": "Mg3Ni2Pd", "space_group": "P4/mmm", "property": "magnetic ground state among collinear orders", "method": {"name": "r²SCAN", "program": "dft", "known_error": "On metals of V to Ni other than oxides and halides in our tests, it told rightly whether a magnet has a net moment or is an antiferromagnet in 82 of 96, made strong magnets' net moments 14% too large on average, and gave moments to 13 of 22 that have no magnetic order. Its competing phases and elements may have used any of our builds. Put on one zero, their energies agreed within 0.13 meV per atom in nine of ten, but about one magnetic run in fifty ended in another state."}, "notes": ["The moments are spins alone, and a site's is that within a sphere whose radius is about 0.4 of its atom's shortest bond.", "The polarisation is averaged over about 0.1 eV.", "Moments that are too large can reverse the polarisation's sign, as they do in iron.", "In our tests r²SCAN made most magnetic metals' net moments too large, a few by over half. A weak moment can be several times too large, and even a large one may not be real."], "caution": "Some of these results are doubtful; see the notes after them.", "values": {"magnetic_order": "ferromagnetic", "kind_of_order_is_decided_in_this_method": true, "net_moment_μB_per_formula_unit": 0.5, "magnetisation_T": 0.068, "site_moments_μB": {"Ni": 0.33}, "spin_polarisation_at_fermi_level_percent": 25, "list_of_orders": [{"order": "parallel spins", "energy_meV_per_magnetic_atom": 0}, {"order": "spins opposed in none of the Ni–Ni pairs at 2.94 Å, none at 3.07 Å and all at 6.25 Å", "energy_meV_per_magnetic_atom": 3.7}, {"order": "spins opposed in all of the Ni–Ni pairs at 2.94 Å, none at 3.07 Å and none at 6.25 Å", "energy_meV_per_magnetic_atom": 4.9}, {"order": "spins opposed in all of the Ni–Ni pairs at 2.94 Å, none at 3.07 Å and all at 6.25 Å", "energy_meV_per_magnetic_atom": 6.9}]}, "structure": {"cell": {"a": 3.063, "c": 9.211}, "sites": [["Mg", "1a", 0, 0, 0], ["Mg", "2g", 0, 0, 0.3235], ["Ni", "2h", 0.5, 0.5, 0.1599], ["Pd", "1d", 0.5, 0.5, 0.5]], "relaxed_in": "r²SCAN", "starting_structure": "a calculated one from the Alexandria database"}, "ground_state": {"method": "r²SCAN", "program": "dft", "energy_above_hull_meV_per_atom": 54}, "notes_on_the_results": {"notes": ["By their coarse meshes of k-points, the list's energies can be several meV off.", "DFT often gives a metal weak moments that the real one lacks, so this one's may not be real.", "This is the lowest state found from 14 collinear starts. The list's distances and energies, per Ni, are from rougher runs with fewer k-points, on the structure relaxed from parallel spins. With the two compared states relaxed and with the full k-points, the best other state lies 5.3 meV per Ni higher. The list leaves out further states, from +11.1 up."]}}